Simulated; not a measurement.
{"step": "WF6* + Si* → WF5* + SiF*", "covered_by": "Si*, 18 in the cell, or 14.5 a nm²", "face": "tetragonal WSi₂(112)", "about": "Part of a network of reactions for the thermal atomic layer deposition of WSi2 on itself. The slab was cut from the crystal at rev-vdW-DF2's lattice (a = 3.226, c = 7.858 Å), and is 8.4 Å thick, with its lowest 57% of atoms held and Si outermost. In rev-vdW-DF2 it had the lowest surface energy of 19 endings of 9 low-index faces that aren't polar, each in its smallest cell, at chemical potentials midway between those of the film's equilibria with its two neighbouring solids. In rev-vdW-DF2's tests of this slab with Cl, CO and an adatom, a finer k-mesh than the energies' moved an energy of adsorption by up to 0.005 eV (0.3%), a wider cell (where the site was the same) by 0.04 eV (2.4%), and more held layers by 0.09 eV (5.5%), where the percentages are of those energies' mean size. Its outer atoms shift off their symmetric places, in patterns that lie within 0.02 eV a cell of one another. The film is taken to be this form of the crystal, though it may grow in another, or be amorphous.", "method": "Plane-wave PAW DFT in our DFT code. rev-vdW-DF2 made the structures and vibrations, from starts that learned potentials proposed, and r²SCAN+rVV10, optB88-vdW and RPBE are single points on those structures. optB88-vdW is close kin to rev-vdW-DF2, so their agreement shows little. RPBE has no dispersion, so it binds large fragments too weakly, to the slab and to each other. A star marks what is adsorbed. Energies are electronic, with no zero-point energy unless they say so. PET-MAD ran with D3 dispersion. The slab is W24Si60, with its lowest 48 atoms held, in a cell of 1.24 nm² by 30 Å, with a dipole correction. Its k-mesh is 2×2 shifted for structures and 3×3 for energies, which are extrapolated from a Gaussian smearing of 0.2 eV. Each energy had a search for lower electronic states. rev-vdW-DF2's also tested for a magnet, and the other methods have spin only where it found one. In a bond or a structure the slab's atoms are marked (s) and the layer's (l), and z is from the slab's highest atom under the layer alone. Atoms count as bonded within 1.22 times the sum of their covalent radii plus 0.1 Å, and hollows of different stacking aren't told apart. Wavenumbers are with the slab held still, so by the reduced mass the stretch of a bond to one of its atoms is too low, by up to about half where that atom is much the lighter. The layer is held still too, so the stretch of a heavy atom's bond to one of its light atoms can be several times too low. The layer serves as the surface. Its atoms stay near their places in the lowest arrangement found in which all touch the slab, and none of the slab's moves by over about 1.8 Å. Each energy is taken against that layer alone. Whatever the equation names is added to the whole layer. Whether such a layer would form, or last at a process's temperature, isn't tested here. Each reactant and product is at its lowest found, in a cell of its own with the whole layer. But WF6* was sought by landing the free molecule, so a lower form may lie behind a barrier. A path may pass through such a form, and the values still count from the given one.", "the_layer_alone_in_rev-vdW-DF2": {"copies_by_their_bonds": {"Si to 1 Si": 7, "Si to 2 Si and 1 W": 6, "Si to 2 Si": 2, "Si to 1 Si and 1 W": 1, "Si to 3 Si and 1 W": 1, "Si to 3 Si": 1}, "contacts_of_bonding_length_between_copies": {"Si–Si": 27}, "it_rebuilds_the_face": "It moves atoms of the slab by up to about 1.4 Å."}, "search": "The learned potential PET-MAD began 36 scans and 80 guesses with the bonds half made, and refined the lowest. DFT tried 1 of its lowest paths, and a lower one may exist. Moves between sites are taken to be faster than the step.", "known_errors": ["Against 15 barriers of small molecules on Ru, Rh, Ir and NiAl, derived from measurements (three are those of functionals that match molecular beams, one of them RPBE), the mean absolute error was 0.41 eV (46% of the mean size) in rev-vdW-DF2, 0.50 (55%) in r²SCAN+rVV10, 0.35 (39%) in optB88-vdW and 0.16 (18%) in RPBE. On average rev-vdW-DF2 put the 7 from the gas 0.56 eV (77%) too low, the 5 splittings on the surface 0.29 eV (31%) too low and the 3 recombinations 0.28 eV (22%) too high. In rev-vdW-DF2, 29 differences between them of over 0.2 eV (0.87 on average) were 58% off, and 86% had the right sign. So rev-vdW-DF2 missed our pass mark (0.2 eV and 25%, with differences under 50% off and 85% right in sign). RPBE met it. Trends between faces are barely tested. No measured case had a halogen, a precursor or a large ligand, or was on Mo or a silicide.", "In all 26 whole reactions that were checked against tabulated enthalpies (of metal halides, carbonyls and RuO₄), all four methods put the way from the gaseous precursor to the film too far uphill, by a mean 1.6 to 1.9 eV a molecule (47% to 57% of the mean size). Their spread doesn't show this error, and how it's shared among the steps is unknown.", "That check is of clean faces. Among spectators only two values were checked, water's binding among O on Ru and CO's barrier to burning among O on Rh (with 0.44 of a layer, against the measured 0.5), and the mean absolute error was 0.18 eV (20% of the mean size) in rev-vdW-DF2, 0.33 (37%) in r²SCAN+rVV10, 0.18 (21%) in optB88-vdW and 0.27 (30%) in RPBE. These are too few for a pass.", "A lower arrangement may exist. A fragment that is no step's reactant has seldom had such a start.", "Of 161 random states and tops on covered faces, a search twice as long from another seed found one lower by over 0.1 eV for 29 (18%), by 1.12 eV at most, and only a higher one for 25. It found one for 1 of the 2 that had none.", "In 14 random cases with no spin in the narrower cells, VASP's r²SCAN+rVV10 gave the saddles' heights over their two ends within 0.008 eV of this program's on average (1.0% of their mean size), and 0.04 eV at worst."], "outcome": "The top is a saddle that was converged on DFT's forces, with a negative curvature along its mode. DFT relaxations from its two sides gave the structures before and after it. Those could stop at 0.05 eV/Å, so either may be a shelf and no true minimum. It's the highest point of a path of several stages, not all of which DFT followed.", "top_above_the_reactants_eV": {"covered": {"rev-vdW-DF2": 0.59, "RPBE": 1.06}, "clean": {"rev-vdW-DF2": 1.01, "r²SCAN+rVV10": 1.36, "optB88-vdW": 1.02, "RPBE": 0.99}}, "rise_of_the_top_from_the_clean_face_eV": {"rev-vdW-DF2": 0.12, "r²SCAN+rVV10": 0.0, "optB88-vdW": 0.15, "RPBE": 0.42, "range": "0.42 eV, 243% of their mean size (0.15 eV without RPBE)", "signs": "too near zero to tell"}, "rates": {"about": "By transition-state theory, at kT/h over the highest in free energy of the top and the two sides, with no tunnelling, diffusion or count of equivalent paths. Where two fragments meet, a constant is per site, and is to be multiplied by both coverages. The adsorbate's atoms vibrate harmonically on a rigid slab, with imaginary modes and those under 50 cm⁻¹ raised to that, which understates the entropy of what is loosely bound. They leave out the layer's own vibrations and the entropy of its arrangements. The products apart have no energy here, so no rise to them is counted.", "°C": [200, 300, 400], "forward": {"rev-vdW-DF2_zero_point_change_to_the_top_eV": 0.0, "rev-vdW-DF2_prefactor_over_the_top_at_300_°C_per_s": "6.1e+11", "log10_rate_constant_per_s": {"rev-vdW-DF2": [5.6, 6.7, 7.4], "r²SCAN+rVV10": [6.8, 7.7, 8.3], "optB88-vdW": [4.2, 5.5, 6.4], "RPBE": [0.6, 2.5, 3.9], "range": [6.2, 5.2, 4.4], "range_without_RPBE": [2.6, 2.2, 1.9]}}}, "in_rev-vdW-DF2": {"apart": {"WF6*": "no bond to the slab", "Si*": "Si to 3 Si"}, "along_the_path": {"before": {"eV_against_the_top_on_the_structures_mesh": -0.68, "parting_W1–F6_Å": 1.88, "forming_F6–Si8_Å": 3.41, "bonded": "W to 1 Si; F to 1 Si; Si to 4 Si and 1 W"}, "top": {"eV_against_the_top_on_the_structures_mesh": 0.0, "parting_W1–F6_Å": 2.02, "forming_F6–Si8_Å": 2.19, "bonded": "W to 1 Si; Si to 4 Si and 1 W"}, "after": {"eV_against_the_top_on_the_structures_mesh": -0.96, "parting_W1–F6_Å": 3.63, "forming_F6–Si8_Å": 1.63, "bonded": "W to 2 Si; Si to 3 Si"}}, "at_the_top": {"bonds_to_the_slab_Å": {"W1–Si(l)": [2.79], "Si8–Si(l)": [2.4, 2.4, 2.56], "Si8–Si(s)": [2.54], "Si8–W(s)": [2.96]}, "own_bonds_Å": {"W1–F2": 1.89, "W1–F3": 1.87, "W1–F4": 1.88, "W1–F5": 1.92, "W1–F6": 2.02, "W1–F7": 1.88, "F6–Si8": 2.19}, "bader_charge_e": -0.46, "bader_charges_e": {"W1": 2.97, "F2": -0.61, "F3": -0.56, "F4": -0.57, "F5": -0.66, "F7": -0.6, "Si8": 0.3}, "work_function_eV": {"the_layer_alone": 4.77, "with_it": 5.55}, "wavenumbers_cm-1": "109i 25 38 55 62 85 90 113 153 224 256 270 276 301 319 338 341 368 405 522 591 607 629 660", "structure_Å": "W1 0.00 0.00 4.59; F2 1.71 0.81 4.58; F3 0.58 -0.26 6.35; F4 -1.59 0.44 5.48; F5 -0.37 1.67 3.73; F6 -1.49 -0.65 3.39; F7 0.30 -1.85 4.55; Si8 -1.92 -0.74 1.24; Si(l) 1.31 -0.50 2.18; W(s) -1.23 -1.68 -1.48; Si(s) -2.24 0.65 -0.86; Si(l) -0.85 -2.88 1.07; Si(l) -1.46 1.61 1.31; Si(l) -4.27 -1.73 1.42"}}, "notes": ["The equation's Si* is a further atom on the whole layer, which is often bound more weakly than the layer's own, and its coverage isn't the layer's. Handing the same piece to the layer's own atoms is another step, the plain splitting.", "WF6* is bound differently on the clean face (F to 1 Si (×2)), so the two faces' values are of unlike states.", "WF6* is taken as it lands from the gas, with no full bond from its W to the slab. A form with one may be much lower, and may be the one in which it lands on another face.", "On the clean face, the reactants are still whole on both sides of the saddle, so it only changes how they're bound.", "The two faces' tops are bound in unlike ways, so their difference includes a change of path."], "doubts": ["Some of these results are doubtful; see the notes after them."], "notes_on_the_results": {"doubts": ["In rev-vdW-DF2 3 of 5 starts of WF6* didn't stay as they were. The lowest of those moved an atom of the surface by 1.7 Å, 0.08 eV above the given state.", "The top moves an atom of the slab or the layer by 1.2 Å, so it doesn't simply lie on the face as that was cut."]}, "run_times": ["a search for a fragment's layers with the learned potential PET-MAD (113 atoms): 3,032 s on 16 vCPUs (AMD EPYC).", "anneals by molecular dynamics, and relaxations with a learned potential, and not DFT (102 atoms): 103 s on one shared H100.", "relaxations with a learned potential, and not DFT (102 atoms): 2 s on one shared H100.", "rev-vdW-DF2 relaxation of a slab in our DFT code, 5 runs (102 atoms): 54 to 138 s each on 16 vCPUs (AMD EPYC).", "rev-vdW-DF2 single point on a slab in our DFT code, with a search for lower electronic states, 4 runs (102 to 110 atoms): 35 to 643 s each on 16 vCPUs (AMD EPYC, Intel Xeon).", "a search for a fragment's poses with the learned potential PET-MAD (109 atoms): 1,049 s on 16 vCPUs (AMD EPYC).", "a search for a step's saddles with the learned potential PET-MAD (110 atoms): 5,283 s on 16 vCPUs (AMD EPYC).", "rev-vdW-DF2 search for a saddle and its ends in our DFT code, with the learned potential PET-MAD choosing the steps (110 atoms): 13,201 s on 16 vCPUs (Intel Xeon).", "r²SCAN+rVV10 single point on a slab in our DFT code, with a search for lower electronic states, 2 runs (102 to 110 atoms): 143 to 382 s each on 16 vCPUs (AMD EPYC, Intel Xeon).", "optB88-vdW single point on a slab in our DFT code, with a search for lower electronic states, 2 runs (102 to 110 atoms): 44 to 178 s each on 16 vCPUs (AMD EPYC, Intel Xeon).", "RPBE single point on a slab in our DFT code, with a search for lower electronic states, 2 runs (102 to 110 atoms): 34 s each on 16 vCPUs (AMD EPYC).", "rev-vdW-DF2 force constants of an adsorbate by finite differences in our DFT code, 2 runs (110 atoms): 262 to 517 s each on 16 vCPUs (AMD EPYC, Intel Xeon)."]}